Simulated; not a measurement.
{"formula": "BaZn5", "space_group": "Cmcm", "property": "phonon spectrum", "method": {"name": "harmonic phonons by finite displacements in r²SCAN", "program": "The DFT code for the forces and phonopy 4.13 for the interpolation, with our own scripts for the force constants and sums", "known_error": "In our tests on crystals that r²SCAN makes metals without moments, the entropy at 298 K was typically 2% from the measured one and at worst 13% too low (13 crystals), the highest optical frequency at Γ, without any longitudinal shift, typically 4% and at worst 14% (14), and the zone's boundary wasn't tested."}, "notes": ["The force constants are from frozen waves at 6 distinct wavevectors, on a superlattice that is at least 10 Å across.", "The electrons are smeared by 0.15 eV, which weakens any anomaly that comes from the Fermi surface.", "The sums over the modes are given whether or not the crystal survives to each temperature, and leave out anharmonicity, thermal expansion and the electrons' part.", "The k-points can move a metal's low modes far: in our tests a denser mesh raised one by half in one metal, and made a large imaginary one real in another.", "An instability that the Fermi surface causes between the calculated wavevectors could be missed, as could a weak one to a uniform strain.", "The Debye temperature is that of a Debye spectrum with the same mean frequency, and can lie far from the usual one, which rests on the sound waves.", "The dispersion's lines are in the reciprocal axes of the conventional cell, and run from Γ up to the wave that doubles the primitive cell. A point with * is interpolated, which is least sure for the lowest branches, and can make a real mode imaginary.", "Wavevectors q are in the reciprocal axes of the conventional cell."], "structure": {"cell": {"a": 10.789, "b": 8.289, "c": 5.27}, "sites": [["Ba", "4c", 0, 0.1646, 0.25], ["Zn", "4c", 0, 0.58, 0.25], ["Zn", "8e", 0.2978, 0, 0], ["Zn", "8g", 0.1942, 0.7716, 0.25]], "relaxed_in": "r²SCAN", "starting_structure": "a calculated one from the Materials Project"}, "values": {"has_imaginary_modes": false, "highest_frequency_cm-1": 237, "optical_frequencies_at_gamma_cm-1": [71, 72, 78, 82, 86, 87, 87, 89, 89, 94, 102, 103, 113, 114, 114, 119, 121, 123, 130, 132, 137, 145, 146, 149, 149, 166, 170, 177, 184, 195, 195, 217, 237], "frequencies_at_zone_boundary_cm-1": {"q = (1/2, 1/2, 0)": [43, 53, 56, 59, 65, 74, 78, 82, 88, 89, 95, 95, 96, 104, 104, 109, 112, 114, 116, 118, 120, 125, 133, 135, 140, 147, 150, 150, 157, 170, 172, 186, 206, 207, 217, 230], "q = (1, 0, 0)": [47, 49, 56, 64, 65, 73, 77, 83, 90, 92, 100, 100, 101, 105, 108, 109, 112, 113, 116, 123, 126, 129, 136, 137, 141, 142, 142, 146, 154, 163, 174, 189, 202, 207, 222, 227], "q = (0, 0, 1/2)": [51, 51, 57, 57, 74, 74, 84, 84, 85, 85, 94, 94, 103, 103, 106, 106, 106, 106, 111, 111, 119, 119, 132, 132, 143, 143, 162, 162, 163, 163, 176, 176, 202, 202, 212, 212], "q = (1/2, 1/2, 1/2)": [53, 53, 56, 56, 78, 78, 82, 82, 90, 90, 93, 93, 97, 97, 104, 104, 108, 108, 121, 121, 131, 131, 134, 134, 147, 147, 152, 152, 160, 160, 172, 172, 201, 201, 215, 215], "q = (1, 0, 1/2)": [57, 57, 64, 64, 74, 74, 89, 89, 90, 90, 94, 94, 97, 97, 102, 102, 106, 106, 119, 119, 131, 131, 133, 133, 142, 142, 144, 144, 173, 173, 175, 175, 197, 197, 217, 217]}, "dispersion_cm-1": {"(ζ, 0, 0)": {"ζ = 0": [0, 0, 0, 71, 72, 78, 82, 86, 87, 87, 89, 89, 94, 102, 103, 113, 114, 114, 119, 121, 123, 131, 132, 137, 145, 146, 149, 149, 166, 170, 177, 184, 195, 195, 217, 237], "ζ = 1/2*": [32, 32, 56, 62, 67, 72, 78, 79, 87, 92, 95, 97, 100, 103, 107, 107, 110, 118, 118, 121, 123, 129, 137, 137, 141, 146, 147, 150, 158, 167, 173, 186, 199, 203, 218, 234], "ζ = 1": [47, 49, 56, 64, 65, 73, 77, 83, 90, 92, 100, 100, 101, 105, 108, 109, 112, 113, 116, 123, 126, 129, 136, 137, 141, 142, 142, 146, 154, 163, 174, 189, 202, 207, 222, 227]}, "(0, ζ, 0)": {"ζ = 0": [0, 0, 0, 71, 72, 78, 82, 86, 87, 87, 89, 89, 94, 102, 103, 113, 114, 114, 119, 121, 123, 131, 132, 137, 145, 146, 149, 149, 166, 170, 177, 184, 195, 195, 217, 237], "ζ = 1/2*": [39, 48, 59, 62, 66, 73, 82, 83, 86, 91, 91, 96, 98, 99, 104, 109, 114, 115, 116, 120, 122, 126, 135, 135, 138, 143, 149, 151, 158, 169, 174, 185, 205, 212, 213, 230], "ζ = 1": [47, 49, 56, 64, 65, 73, 77, 83, 90, 92, 100, 100, 101, 105, 108, 109, 112, 113, 116, 123, 126, 129, 136, 137, 141, 142, 142, 146, 154, 163, 174, 189, 202, 207, 222, 227]}, "(0, 0, ζ)": {"ζ = 0": [0, 0, 0, 71, 72, 78, 82, 86, 87, 87, 89, 89, 94, 102, 103, 113, 114, 114, 119, 121, 123, 131, 132, 137, 145, 146, 149, 149, 166, 170, 177, 184, 195, 195, 217, 237], "ζ = 1/4*": [31, 34, 55, 66, 68, 77, 77, 81, 86, 87, 94, 94, 96, 98, 99, 110, 110, 114, 115, 117, 128, 128, 133, 136, 139, 144, 150, 154, 167, 172, 181, 185, 186, 199, 213, 229], "ζ = 1/2": [51, 51, 57, 57, 74, 74, 84, 84, 85, 85, 94, 94, 103, 103, 106, 106, 106, 106, 111, 111, 119, 119, 132, 132, 143, 143, 162, 162, 163, 163, 176, 176, 202, 202, 212, 212]}}, "density_of_states": {"bin_width_cm-1": 20, "percent_of_modes": [0, 1, 7, 10, 18, 17, 13, 12, 7, 5, 7, 2]}, "mean_frequency_cm-1": 122, "mean_frequency_by_element_cm-1": {"Ba": 83, "Zn": 130}, "debye_temperature_of_the_mean_frequency_K": 234, "widest_gap_cm-1": 0, "zero_point_energy_meV_per_atom": 22.7, "vibrational_free_energy_meV_per_atom": {"50 K": 22, "100 K": 16, "200 K": -9, "298 K": -46, "600 K": -203, "1000 K": -470}, "vibrational_entropy_J_per_K_mol_atoms": {"50 K": 5.6, "100 K": 16.2, "200 K": 31.1, "298 K": 40.6, "600 K": 57.7, "1000 K": 70.4}, "isochoric_heat_capacity_J_per_K_mol_atoms": {"50 K": 10.8, "100 K": 19.2, "200 K": 23.2, "298 K": 24.1, "600 K": 24.7, "1000 K": 24.9}, "isochoric_specific_heat_at_298_K_J_per_g_K": 0.312, "mean_on_site_force_constant_N_per_m": {"Ba": 63, "Zn": 73}, "rms_displacement_along_one_axis_at_298_K_Å": {"Ba": 0.107, "Zn": 0.106}, "rms_displacement_along_one_axis_at_0_K_Å": {"Ba": 0.041, "Zn": 0.048}, "rms_displacement_by_axis_at_298_K_Å": {"Ba": {"a": 0.108, "b": 0.114, "c": 0.099}, "Zn": {"a": 0.111, "b": 0.101, "c": 0.105}}}, "ground_state": {"method": "r²SCAN", "program": "dft", "energy_above_hull_meV_per_atom": 0, "magnetic_order": "none"}, "notes_on_the_results": {"notes": ["The zone's boundary is listed only where a wave doubles the cell. The softest mode there has 73% of its kinetic energy on Zn and 27% on Ba. Zn moves furthest.", "The spectrum has no gap wider than 6 cm⁻¹."]}, "run_times": {"this_property": ["r²SCAN single point, 49 runs: from 13 s (12 atoms, 432 k-points) to 2.1 min (24 atoms, 6×6×6 k-mesh) on 16 vCPUs, summing to 45 min.", "phonopy, phonon spectrum and thermal properties from given force constants (12 atoms): 1 s on 4 vCPUs (AMD EPYC).", "phonopy, phonon density of states from given force constants (12 atoms): 1 s on 4 vCPUs (AMD EPYC).", "phonopy, phonon dispersion from given force constants (12 atoms): 1 s on 4 vCPUs (AMD EPYC).", "Together these used 12 vCPU-hours."]}}